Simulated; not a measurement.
{"formula": "KBiZn2Cl8", "space_group": "R-3", "property": "spin–orbit splittings at the band edges", "method": {"name": "r²SCAN with spin–orbit coupling", "program": "dft", "known_error": "In our tests on 11 semiconductors with no atom heavier than tellurium, r²SCAN's split-off energies were typically 5% under the measured ones (in Carrier and Wei, arXiv:cond-mat/0403409), while its gaps are usually too narrow, and its spin splittings have had only one test against measurement (Sakano et al., arXiv:1205.3005)."}, "notes": ["The bands, and so the gap, were made self-consistent with spin–orbit coupling, with no atom moved.", "The crystal has an inversion, which with time reversal keeps every level twofold, so no band's spins are split.", "Coordinates of k are in the reciprocal axes of the conventional cell.", "The remaining notes are on the crystal's structure and ground state.", "Without spin–orbit coupling, the gap in r²SCAN+rVV10 of a compound of Pb, Bi or Po can be far wider than the real one, as it is in PbTe and Bi₂Te₃.", "With spin–orbit coupling a gap in r²SCAN+rVV10 is usually too narrow, so it needn't be nearer the real one than the gap without."], "structure": {"cell": {"a": 6.341, "c": 27.224}, "sites": [["K", "3a", 0, 0, 0], ["Bi", "3b", 0, 0, 0.5], ["Zn", "6c", 0, 0, 0.2548], ["Cl", "6c", 0, 0, 0.3349], ["Cl", "18f", 0.0091, 0.3177, 0.8911]], "relaxed_in": "r²SCAN+rVV10", "starting_structure": "a calculated one from the Alexandria database"}, "values": {"r²SCAN_gap_without_the_coupling_eV": 3.75, "r²SCAN_gap_with_the_coupling_eV": 2.71, "valence_top_at": "near k = (0.33, 0.33, 0)", "conduction_bottom_at": "zone-boundary point k = (0, 0, 1.5)", "valence_spin_splitting_meV": 0, "valence_spin_splitting_coefficient_α_eV_Å": 0, "conduction_spin_splitting_meV": 0, "conduction_spin_splitting_coefficient_α_eV_Å": 0}, "ground_state": {"method": "r²SCAN+rVV10", "program": "dft", "energy_above_hull_meV_per_atom": 44, "magnetic_order": "none"}, "notes_on_the_results": {"notes": ["Without the coupling, the conduction edge at the zone-boundary point k = (0, 0, 1.5) has three levels within 348 meV. With it, the second pair of levels there lies 1.63 eV higher than the first, and the third 1.99 eV higher. The closest fit to one threefold level has a split-off energy of 1.79 eV. That doesn't count as a value, since levels so far apart may be unrelated, and fit by chance.", "Without the coupling, the valence edge isn't a threefold level that lies clear of the other bands, so it gets no split-off energy."]}, "run_times": {"this_property": ["r²SCAN single point, 2 runs (12 atoms): 8 s (32 k-points) and 19 s (196 k-points) on 4 vCPUs (Intel Xeon).", "r²SCAN single point with band energies, 3 runs (12 atoms, 32 k-points): from 15 s (bands at 30 k-points) to 19 s (bands at 51 k-points) on 4 vCPUs (Intel Xeon), summing to 51 s.", "r²SCAN+SOC single point with band energies (12 atoms, 32 k-points, with a search for the band edges over many further k-points): 11 s on 16 vCPUs (Intel Xeon).", "Together these used 8.1 vCPU-minutes."]}}